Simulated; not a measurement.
{"formula": "Be", "space_group": "P6_3/mmc", "property": "the elastic constants, and the bulk, shear and Young's moduli, in a hybrid", "method": {"name": "small strains in a hybrid, starting from the crystal as relaxed in HSEsol", "program": "dft", "run_in": "HSEsol", "as_run": ["The DFT code strained the relaxed crystal in HSEsol. Its stresses are corrected for a coarse k-mesh by runs of r²SCAN. r²SCAN has next to no gap there, so that correction is rough."], "in_general": "The crystal is strained slightly along each independent direction, in the hybrid that relaxed it and its own magnetic order. Each cell's atoms are relaxed on a coarse k-mesh, and r²SCAN's change of stress on a fine one corrects for that, except in a magnetic or correlated insulator, or where a strain nearly closes r²SCAN's gap. The moduli are Hill's means at 0 K. The DFT code relaxes the crystal and each strained cell's atoms, and gives the stresses. Our own scripts combine them and fit the constants."}, "caution": "Some of these results are doubtful; see the notes after them.", "values": {"bulk_modulus_in_GPa": 126, "shear_modulus_in_GPa": 170, "Young's_modulus_in_GPa": 352}, "structure": {"cell": {"a": 2.259, "c": 3.541}, "sites": [["Be", "2c", "1/3", "2/3", 0.25]], "relaxed_in": "HSEsol", "starting_structure": "a measured one from the Crystallography Open Database"}, "notes_on_the_results": {"notes": ["The DFT code strained the relaxed crystal in HSEsol. Its stresses are corrected for a coarse k-mesh by runs of r²SCAN. r²SCAN has next to no gap there, so that correction is rough.", "Elastic constants in GPa (atoms relaxed under strains of about 2%, x along a and y in the plane of a and b): C₁₁ = 326, C₁₂ = 25.8, C₁₃ = 6.9, C₃₃ = 405, C₄₄ = 182.", "A polycrystal, by Hill's mean: bulk modulus 126 GPa, shear modulus 170 GPa, Young's modulus 352 GPa, Poisson's ratio 0.03.", "With 4,332 k-points on the coarse mesh in place of 3,179, the bulk and shear moduli are 126 and 169 GPa, and single strains' stiffnesses move by up to 1%.", "Held at the hybrid's lattice and not its own, and with its atoms relaxed, r²SCAN gives a bulk modulus of 129 GPa and a shear modulus of 170 GPa."], "on_the_method": {"caveats": ["With 4,332 k-points on the coarse mesh in place of 3,179, the bulk and shear moduli are 126 and 169 GPa, and single strains' stiffnesses move by up to 1%."]}}, "run_times": {"this_calculation": ["r²SCAN relaxation in a fixed cell for the elastic constants, 5 runs (2 atoms, 29,808 k-points): from 3 s (1 step) to 30 s (3 steps) on 16 vCPUs, summing to 58 s.", "HSEsol relaxation in a fixed cell for the elastic constants, 4 runs (2 atoms, 3,179 k-points): from 15 s (1 step) to 89 s (2 steps) on 16 vCPUs, summing to 2.8 min.", "r²SCAN single point for the elastic constants, 10 runs (2 atoms): from 1 s (3,179 k-points) to 6 s (29,808 k-points) on 4 vCPUs, summing to 32 s.", "r²SCAN single point for the elastic constants, 2 runs (2 atoms, 29,808 k-points): 5 to 6 s each on 16 vCPUs (AMD EPYC).", "HSEsol single point for the elastic constants, 4 runs (2 atoms, 4,332 k-points): 24 to 65 s each on 16 vCPUs (AMD EPYC), summing to 2.8 min.", "Together these used 1.9 vCPU-hours."]}}